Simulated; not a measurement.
{"material": "amorphous Sr₀.₈Si₀.₂O₁.₂ on Si", "family": "amorphous insulators on silicon, germanium and other cubic channels", "design": {"channel": "Si", "host": "Sr", "guest": "Si", "share": 0.2, "nitrogen": 0}, "what": "one cell of amorphous Sr₀.₈Si₀.₂O₁.₂", "formula": "Sr36O54Si9", "method": "Quenched from the melt with the learned potential PET-MAD, which also gave the vibrations, and relaxed with its cell in r²SCAN (our DFT code). The gap with vibrations is from one snapshot, so its difference from the gap at rest is noisy. A gap is at Γ. It passes over one filled level for every 20 anions, and up to as many empty ones that are spread over fewer than ten atoms. Our DFT code is version 0.2.0, and VASP is version 6.6.1, in our patched build r10. PET-MAD gives forces in two ways, as the gradient of its energy and by a quicker direct prediction, which needn't agree with it. This cell was quenched with the gradient, and the glasses in the method's own check against measurements with the direct forces. The optical permittivity is from r²SCAN in VASP.", "check_against_measurements": {"summary": "This method failed its check, against internal photoemission from one group on 12 channels and photoemission from seven groups on silicon. Between channels, a change in the insulator's conduction edge over the channel's valence edge was 0.68 eV off (root mean square), where 0.5 was allowed and predicting no change gives 0.70. A change of insulator was 0.69 eV off for electrons, against 0.64, and 0.87 for holes, against 0.92. Without silica, both were about twice as far off as predicting no change. Against internal photoemission, the conduction edges of insulators other than silica lay 0.5 eV too low on silicon, on average, and 0.5 eV too high on germanium. Barriers for holes were 0.7 eV too high on average, and Al₂O₃'s and HfO₂'s on silicon 0.9 to 2.3 eV too high. Nine of the alloy channels weren't compared, SiGe among them. The channel's gap, which the barrier for electrons subtracts, is unchecked, as are the density, the permittivity and the bonds.", "properties": {}}, "caveats": ["By our own rule, a cell is partly crystallised if its cations' strongest Bragg peak is over half a perfect crystal's. Glassy ones have 0.15 to 0.4 of it, and some lie between.", "The hybrid's gaps of these glasses can miss those of real films by about 2 eV either way. Silica's is 9.9 eV against a measured 8.9 (Afanas'ev and Stesmans, 2000)."], "quench_ps": 13.8, "partly_crystallised": false, "density_g_cm3": 4.093, "optical_permittivity_zz": 3.036, "gap_ev": {"r2scan": 2.807, "hse06": 3.776, "dielectric_dependent_pbe0": 5.164, "dielectric_dependent_pbe0_with_vibrations": 5.075}, "cations": {"Si": {"anions_around": 4.0, "median_bond_angstrom": 1.638}, "Sr": {"anions_around": 5.694, "median_bond_angstrom": 2.541}}, "largest_force_left_ev_angstrom": 0.056, "structure_from_learned_potential": {"lattice_angstrom": [[11.985, 0.0, 0.0], [0.0, 11.985, 0.0], [0.0, 0.0, 11.985]], "sites_fractional": [["O", 0.2963, 0.4434, 0.4408], ["Sr", 0.127, 0.3416, 0.365], ["Sr", 0.4923, 0.8061, 0.7233], ["Sr", 0.0517, 0.0658, 0.1983], ["Sr", 0.8248, 0.0769, 0.9737], ["O", 0.0614, 0.8589, 0.5009], ["Sr", 0.3111, 0.8344, 0.1987], ["Sr", 0.1638, 0.8385, 0.7007], ["Si", 0.0064, 0.6379, 0.829], ["Sr", 0.7282, 0.303, 0.8269], ["O", 0.541, 0.464, 0.3094], ["O", 0.2502, 0.9351, 0.4308], ["Sr", 0.232, 0.0543, 0.9247], ["Sr", 0.2344, 0.5098, 0.9158], ["O", 0.0158, 0.039, 0.9322], ["O", 0.7716, 0.2603, 0.0447], ["O", 0.459, 0.0198, 0.5045], ["O", 0.561, 0.1866, 0.7763], ["Sr", 0.1197, 0.0838, 0.5153], ["O", 0.0653, 0.3007, 0.5656], ["Sr", 0.8679, 0.2411, 0.4996], ["Si", 0.356, 0.0249, 0.4167], ["O", 0.4254, 0.6971, 0.2848], ["O", 0.6361, 0.6327, 0.0872], ["O", 0.7166, 0.8199, 0.414], ["Sr", 0.3561, 0.1458, 0.661], ["O", 0.4571, 0.102, 0.9535], ["Sr", 0.9517, 0.3467, 0.0268], ["O", 0.4641, 0.9954, 0.7598], ["Sr", 0.8047, 0.6253, 0.9921], ["O", 0.2527, 0.253, 0.0086], ["O", 0.7654, 0.3904, 0.6223], ["Sr", 0.9357, 0.7072, 0.4057], ["O", 0.5974, 0.6631, 0.5373], ["Sr", 0.681, 0.4682, 0.4505], ["O", 0.0236, 0.6257, 0.9647], ["O", 0.2086, 0.9853, 0.1105], ["Sr", 0.8127, 0.8532, 0.7547], ["O", 0.8845, 0.5849, 0.8016], ["Sr", 0.3898, 0.1283, 0.1422], ["O", 0.1738, 0.4478, 0.0997], ["Sr", 0.0499, 0.8535, 0.9933], ["Sr", 0.3954, 0.6215, 0.4548], ["O", 0.432, 0.454, 0.026], ["Sr", 0.4306, 0.3043, 0.9013], ["O", 0.7953, 0.5805, 0.3361], ["Si", 0.2033, 0.3147, 0.1185], ["O", 0.4223, 0.8101, 0.9978], ["O", 0.251, 0.7437, 0.5371], ["Si", 0.3094, 0.7595, 0.9436], ["O", 0.8319, 0.8519, 0.0206], ["O", 0.3452, 0.6741, 0.8409], ["Sr", 0.6153, 0.847, 0.0034], ["O", 0.3149, 0.3354, 0.7497], ["O", 0.2438, 0.6908, 0.0447], ["O", 0.6631, 0.4705, 0.8907], ["O", 0.0854, 0.2605, 0.1619], ["O", 0.9849, 0.121, 0.3811], ["O", 0.917, 0.8141, 0.2242], ["Sr", 0.7076, 0.5737, 0.7171], ["O", 0.5563, 0.1849, 0.2383], ["O", 0.0031, 0.5126, 0.327], ["O", 0.8284, 0.3655, 0.3286], ["O", 0.2282, 0.8532, 0.8896], ["O", 0.8096, 0.7168, 0.5849], ["Sr", 0.2165, 0.4356, 0.6216], ["Sr", 0.0793, 0.6172, 0.1624], ["Sr", 0.626, 0.6879, 0.2714], ["Sr", 0.8701, 0.9692, 0.4523], ["O", 0.1889, 0.0464, 0.7043], ["Si", 0.8764, 0.485, 0.2817], ["Sr", 0.5971, 0.9902, 0.3355], ["O", 0.1564, 0.7515, 0.3283], ["Si", 0.8235, 0.8854, 0.1559], ["O", 0.2971, 0.1469, 0.4389], ["Si", 0.5359, 0.0704, 0.8476], ["O", 0.8518, 0.0199, 0.1664], ["Si", 0.6918, 0.7655, 0.535], ["Sr", 0.6334, 0.4195, 0.111], ["O", 0.4007, 0.9973, 0.293], ["Sr", 0.5203, 0.6028, 0.9345], ["O", 0.6522, 0.8663, 0.6179], ["Sr", 0.3692, 0.5209, 0.1975], ["O", 0.6489, 0.7359, 0.8312], ["O", 0.862, 0.0439, 0.6471], ["O", 0.6917, 0.8741, 0.1896], ["O", 0.6553, 0.0105, 0.8756], ["Sr", 0.4365, 0.2995, 0.3625], ["O", 0.9291, 0.2957, 0.8358], ["O", 0.0025, 0.7714, 0.8006], ["O", 0.2933, 0.3059, 0.221], ["Sr", 0.7546, 0.1924, 0.2396], ["Sr", 0.9535, 0.4229, 0.6927], ["Si", 0.1794, 0.8146, 0.4456], ["O", 0.725, 0.1086, 0.4361], ["Sr", 0.0104, 0.1327, 0.7584], ["O", 0.1004, 0.5642, 0.7612], ["O", 0.8773, 0.4971, 0.1457], ["Sr", 0.6453, 0.0654, 0.6158]]}, "structure_after_r2scan": {"lattice_angstrom": [[12.02, 0.36, 0.079], [0.36, 12.053, -0.244], [0.079, -0.244, 11.976]], "sites_fractional": [["O", 0.2976, 0.4496, 0.4393], ["Sr", 0.1237, 0.3508, 0.3595], ["Sr", 0.4892, 0.831, 0.6891], ["Sr", 0.0578, 0.0816, 0.1736], ["Sr", 0.8047, 0.0656, 0.993], ["O", 0.0447, 0.8614, 0.4931], ["Sr", 0.3057, 0.8272, 0.1986], ["Sr", 0.1475, 0.851, 0.6915], ["Si", 0.002, 0.6459, 0.8264], ["Sr", 0.7339, 0.3095, 0.8245], ["O", 0.5472, 0.4399, 0.307], ["O", 0.2307, 0.933, 0.418], ["Sr", 0.2739, 0.0363, 0.9216], ["Sr", 0.2246, 0.514, 0.9138], ["O", 0.9986, 0.0557, 0.9618], ["O", 0.7621, 0.2566, 0.0487], ["O", 0.4341, 0.9613, 0.5235], ["O", 0.5744, 0.181, 0.7819], ["Sr", 0.1136, 0.1005, 0.5223], ["O", 0.0705, 0.3177, 0.556], ["Sr", 0.8771, 0.2474, 0.4964], ["Si", 0.3498, 0.9985, 0.4253], ["O", 0.4199, 0.6832, 0.2825], ["O", 0.631, 0.6513, 0.0839], ["O", 0.7351, 0.8179, 0.4143], ["Sr", 0.362, 0.1389, 0.6607], ["O", 0.5, 0.098, 0.9761], ["Sr", 0.9442, 0.33, 0.0318], ["O", 0.4548, 0.005, 0.786], ["Sr", 0.8056, 0.6213, 0.9968], ["O", 0.2621, 0.2443, 0.0072], ["O", 0.761, 0.3925, 0.6224], ["Sr", 0.9245, 0.7015, 0.4072], ["O", 0.5924, 0.6866, 0.5294], ["Sr", 0.6776, 0.4728, 0.4482], ["O", 0.0202, 0.6288, 0.9602], ["O", 0.2255, 0.992, 0.1086], ["Sr", 0.7968, 0.8239, 0.7741], ["O", 0.8761, 0.6107, 0.7977], ["Sr", 0.3947, 0.1117, 0.1574], ["O", 0.1891, 0.4499, 0.1011], ["Sr", 0.0484, 0.8566, 0.9904], ["Sr", 0.3893, 0.6272, 0.457], ["O", 0.448, 0.4524, 0.0266], ["Sr", 0.4304, 0.2974, 0.909], ["O", 0.7823, 0.5807, 0.3315], ["Si", 0.2118, 0.3151, 0.1166], ["O", 0.4064, 0.81, 0.9965], ["O", 0.2377, 0.7491, 0.5297], ["Si", 0.2981, 0.7584, 0.9386], ["O", 0.822, 0.8509, 0.0149], ["O", 0.336, 0.6602, 0.8452], ["Sr", 0.5981, 0.8502, 0.0023], ["O", 0.3232, 0.3334, 0.7485], ["O", 0.2233, 0.7068, 0.0393], ["O", 0.6801, 0.4824, 0.8941], ["O", 0.0924, 0.2727, 0.1588], ["O", 0.9996, 0.1315, 0.3667], ["O", 0.9057, 0.7835, 0.2082], ["Sr", 0.6995, 0.5756, 0.7161], ["O", 0.5498, 0.1591, 0.2667], ["O", 0.9937, 0.5139, 0.3176], ["O", 0.829, 0.3668, 0.3254], ["O", 0.2215, 0.8529, 0.8772], ["O", 0.8048, 0.6977, 0.5842], ["Sr", 0.2207, 0.437, 0.622], ["Sr", 0.0719, 0.6237, 0.161], ["Sr", 0.6199, 0.7016, 0.2716], ["Sr", 0.8908, 0.9773, 0.4001], ["O", 0.1946, 0.0511, 0.7112], ["Si", 0.8688, 0.4836, 0.2763], ["Sr", 0.5986, 0.9868, 0.3595], ["O", 0.1467, 0.7483, 0.3199], ["Si", 0.8174, 0.8733, 0.1536], ["O", 0.3108, 0.1303, 0.4536], ["Si", 0.5524, 0.0687, 0.8515], ["O", 0.8569, 0.001, 0.1842], ["Si", 0.6994, 0.7695, 0.5332], ["Sr", 0.6417, 0.4331, 0.1067], ["O", 0.4067, 0.9728, 0.3032], ["Sr", 0.5155, 0.6067, 0.9341], ["O", 0.6698, 0.8783, 0.6176], ["Sr", 0.3729, 0.5046, 0.2046], ["O", 0.6253, 0.7395, 0.8219], ["O", 0.9053, 0.0923, 0.6311], ["O", 0.6853, 0.8781, 0.1898], ["O", 0.6723, 0.9961, 0.8528], ["Sr", 0.4322, 0.2941, 0.3735], ["O", 0.9323, 0.3161, 0.8365], ["O", 0.0024, 0.7786, 0.8027], ["O", 0.2985, 0.2993, 0.2212], ["Sr", 0.7355, 0.1976, 0.2498], ["Sr", 0.9493, 0.4323, 0.6896], ["Si", 0.1648, 0.8158, 0.4372], ["O", 0.7355, 0.1106, 0.4395], ["Sr", 0.0222, 0.1413, 0.786], ["O", 0.0931, 0.5642, 0.7549], ["O", 0.8642, 0.488, 0.1403], ["Sr", 0.7095, 0.0728, 0.6326]]}, "run_times": ["r²SCAN and HSE06 on the channel's crystal in our DFT code (8 atoms): 26 s on 16 vCPUs (Intel Xeon).", "melt and quench of the insulator on the channel with PET-MAD, 10 runs (214 atoms): 518 to 1,277 s each on 16 vCPUs (AMD EPYC, Intel Xeon).", "r²SCAN relaxation of the stack in our DFT code, 10 runs (214 atoms): 143 to 345 s each on 16 vCPUs (AMD EPYC, Intel Xeon).", "melt, quench and vibrations of the glass with PET-MAD, on its energy's gradient, 6 runs (99 atoms): 2,998 to 3,094 s each on 4 vCPUs (AMD EPYC).", "r²SCAN relaxation of the glass in our DFT code, 6 runs (99 atoms): 210 to 465 s each on 16 vCPUs (AMD EPYC, Intel Xeon).", "levels of the glass in our DFT code, once with HSE06 and twice with dielectric-dependent PBE0, 6 runs (99 atoms): 215 to 635 s each on 16 vCPUs (AMD EPYC, Intel Xeon)."]}